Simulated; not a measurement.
{"formula": "Cu2As2O7", "space_group": "C2/c", "property": "altermagnetism and spin splitting", "method": {"name": "r²SCAN", "program": "dft", "known_error": "Its classing of a given order agreed with a second analysis for all 137 antiferromagnets in our tests, so it is as sure as the calculated order and structure."}, "notes": ["These values belong to the calculated collinear order, which may well not be the real one, and another order would have others.", "In the calculated order, spins are opposed in all of the Cu–Cu pairs at 3.08 Å and in none at 3.32 Å. The real crystal's pattern can be another.", "The remaining notes are on the crystal's structure and ground state.", "r²SCAN can choose the wrong magnetic order, or give one to a crystal that really has none."], "caution": "The crystal's structure or ground state is in some doubt; see the notes after the results.", "values": {"is_altermagnet": false, "largest_spin_moment_within_a_sphere_μB": 0.7, "best_other_order_less_best_altermagnet_meV_per_magnetic_atom": -16}, "structure": {"cell": {"a": 7.386, "b": 8.226, "c": 9.827, "beta": 112.06}, "sites": [["Cu", "8f", 0.0334, 0.1835, 0.4899], ["As", "8f", 0.1945, 0.4854, 0.7061], ["O", "4e", 0, 0.5848, 0.25], ["O", "8f", 0.1136, -0.0001, 0.6306], ["O", "8f", 0.1573, 0.3417, 0.1145], ["O", "8f", 0.2324, 0.3309, 0.6089]], "relaxed_in": "r²SCAN", "starting_structure": "a measured one from the Crystallography Open Database"}, "ground_state": {"method": "r²SCAN", "program": "dft", "energy_above_hull_meV_per_atom": 1, "magnetic_order": "antiferromagnetic"}, "notes_on_the_results": {"notes": ["It isn't an altermagnet, since a translation takes one spin's atoms to the other's, which makes the two spins' bands the same at every k-point. Of the orders that were searched, the best altermagnet lies 16 meV per Cu higher. That compares the best order of each sort on the structure and k-points of the search's rougher runs, and so leaves out what each gains by relaxing.", "The remaining notes are on the crystal's structure and ground state.", "Without a U, the gap in r²SCAN of a compound with moments on an open d shell can be several times too narrow."]}}